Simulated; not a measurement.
{"formula": "Sc4SiSe3", "space_group": "I4/mmm", "property": "optical response and colour of a metal", "method": {"name": "r²SCAN", "program": "dft", "known_error": "In our tests on 21 metals, its reflectance near 633 nm missed the measured one by 4 percentage points in the median, but by 19 to 28 in copper, TiN and AuAl₂, and in an earlier test by 38 in VN."}, "notes": ["The spectrum is that of independent particles, without local fields or spin–orbit coupling. The free electrons' damping isn't calculated, but taken as 0.1 eV. The transitions between bands are smeared by 0.1 eV, and their lifetimes, which would smooth peaks and dips, are left out.", "A reflectance is a flat surface's at normal incidence, and the colour is that of its mirror reflection in daylight. They and ε are means over polarisations. The film is free-standing and has that mean ε, and the sunlight is AM1.5G. The sphere is far smaller than the wavelength, and a value for a range is a mean over photon energy.", "The lowest plasmon is taken as the first energy at which ε₁ rises through zero with an ε₂ under 2, or under 5 if that zero is sharp. The strongest peak of energy loss can lie far higher. Over 8 eV ε₁ often grazes zero, so the plasmon can be many eV wide, and another zero could have counted. Its energy hasn't been tested against measurement."], "structure": {"cell": {"a": 5.449, "c": 11.011}, "sites": [["Sc", "4c", 0, 0.5, 0], ["Sc", "4e", 0, 0, 0.2375], ["Si", "2a", 0, 0, 0], ["Se", "2b", 0, 0, 0.5], ["Se", "4d", 0, 0.5, 0.25]], "relaxed_in": "r²SCAN", "starting_structure": "a calculated one from the Alexandria database"}, "values": {"unscreened_plasma_energy_of_free_electrons_eV": 4.12, "least_unscreened_plasma_energy_over_polarisations_eV": 3.07, "polarisation_of_plasmon_and_onset": "across c", "lowest_plasmon_eV": 18.23, "interband_onset_eV": null, "reflectance_percent": {"450 nm": 34, "550 nm": 34, "633 nm": 33, "650 nm": 33}, "permittivity_at_633_nm": {"ε1": 4.8, "ε2": 8.3}, "interband_ε2": {"0.5 eV": 19, "0.75 eV": 12, "1 eV": 5.4, "1.25 eV": 5.5, "1.5 eV": 6.8, "2 eV": 8.2, "3 eV": 9.0, "5 eV": 7.1}, "colour_CIELAB": {"L*": 65, "a*": -1, "b*": 0, "C*": 1}, "sunlight_absorbed_by_an_opaque_piece_percent": 57, "daylight_through_a_10_nm_film_percent": 44, "width_of_hyperbolic_range_eV": 0.0, "absorption_of_a_small_sphere_in_water_um2_per_um3": {"400 to 700 nm": 17, "700 to 1350 nm": 14}, "mean_interband_ε2_from_800_to_2500_nm": 9.2}, "ground_state": {"method": "r²SCAN", "program": "dft", "energy_above_hull_meV_per_atom": 3, "magnetic_order": "none"}, "notes_on_the_results": {"notes": ["The free electrons' plasma energy is 4.12 eV (4.6 across c and 3.1 along c). The plasmon is given for light polarised across c, where the crystal conducts best. That polarisation's ε₁ first rises through zero at 1.33 eV, but with an ε₂ of 6.0 that is too damped to count as a plasmon. The lowest zero that is sharp, or has little loss, is the plasmon at 18.23 eV.", "Up to 8 eV, the mean ε₂ of the transitions between bands has local peaks of 9.0 at 3.0 eV and 7.9 at 4.4 eV. For light polarised across c, the ε₂ of the transitions between bands is already over 1 at 0.3 eV, the lowest energy that is looked at, so no onset is given. A clear window, in which it stays under 1 just above the plasmon, is looked for only where the plasmon lies under 5 eV.", "At 633 nm, depending on the polarisation, it reflects 32% across c and 35% along c, a contrast of 3 points.", "Between 0.5 and 5 eV, a small sphere of it in water absorbs with its most prominent peak at 1.24 eV, where its cross-section for each volume is 20 μm² per μm³ and ε is −2.2 + 6.2i for the polarisation that absorbs most. By 5 eV that cross-section has risen further, to 45. The sphere's plasmon needs ε₁ near −3.5 and a small ε₂.", "From 7.50 eV to 7.73 eV, ε₁ is negative for one polarisation and positive for another, and that is the widest of several such stretches. But to count as hyperbolic it has to be larger in size than ε₂ in both, and no such range is 0.05 eV wide. Within that stretch it comes nearest at 7.60 eV, where ε is 0.44 + 6.0i across c and −0.55 + 6.5i along c."]}, "run_times": {"this_property": ["r²SCAN single point with independent-particle optics (8 atoms, 392 k-points, 68 empty bands): 8.2 min on 4 vCPUs (AMD EPYC)."]}}